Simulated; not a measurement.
{"formula": "Li2Ca(CO3)2", "space_group": "R-3", "property": "effective masses", "method": {"name": "r²SCAN+rVV10 without spin–orbit coupling or phonons, as the bare bands' conductivity masses, averaged over each edge's carriers at 300 K", "program": "The DFT code and BoltzTraP2 26.3.1", "known_error": "We have no test on bands as narrow as its holes', whose masses depend strongly on the functional, and whose real carriers often hop as small polarons, while in our tests the electrons' masses of 12 semiconductors were 8% off HSE06's."}, "notes": ["A carrier's mass is the harmonic mean over directions.", "The distance to the next band is the least at one k-point, among the states within 0.1 eV of the edge.", "Coordinates of k are in the reciprocal axes of the conventional cell.", "The remaining notes are on the crystal's structure and ground state.", "The gap in r²SCAN+rVV10 is typically 20 to 30% too narrow, by our tests."], "values": {"electron_mass_mₑ": 2.4, "electron_masses_by_direction_mₑ": {"in the ab plane": 2.5, "along c": 2.1}, "electron_density_of_states_mass_mₑ": 2.3, "effective_density_of_conduction_states_at_300_K_per_cm3": 8.9e+19, "conduction_bottom_at": "zone-boundary point k = (0, 0, 1.5)", "distance_to_the_next_conduction_band_eV": 1.2, "hole_mass_mₑ": 4.0, "hole_masses_by_direction_mₑ": {"in the ab plane": 3.2, "along c": 8.7}, "hole_density_of_states_mass_mₑ": 13, "effective_density_of_valence_states_at_300_K_per_cm3": 1.2e+21, "valence_top_at": "near k = (0.58, −0.18, 0.56)", "distance_to_the_next_valence_band_eV": 0.08}, "structure": {"cell": {"a": 4.807, "c": 17.131}, "sites": [["Li", "6c", 0, 0, 0.2006], ["Ca", "3a", 0, 0, 0], ["C", "6c", 0, 0, 0.4203], ["O", "18f", 0.003, 0.2692, 0.4204]], "relaxed_in": "r²SCAN+rVV10", "starting_structure": "a calculated one, made by putting other elements into a structure from the Materials Project or the Crystallography Open Database and relaxing it with the learned potential PET-OMat"}, "ground_state": {"method": "r²SCAN+rVV10", "program": "dft", "energy_above_hull_meV_per_atom": 40, "magnetic_order": "none"}, "run_times": {"this_property": ["r²SCAN+rVV10 single point with band energies, 4 runs (11 atoms, 81 k-points): from 6 s (bands at 114 k-points) to 12 s (bands at 320 k-points) on 16 vCPUs (Intel Xeon), summing to 37 s.", "r²SCAN+rVV10 single point with band energies (11 atoms, 81 k-points, bands at 1 k-point): 5 s on 4 vCPUs (Intel Xeon).", "BoltzTraP2, band interpolation and Boltzmann transport (11 atoms, 3 bands, 352 irreducible k-points): 3 s on 4 vCPUs (AMD EPYC).", "Together these used 10 vCPU-minutes."]}}